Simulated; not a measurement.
{"formula": "Cd4Te2SeS", "space_group": "I-42m", "property": "point defect", "of": {"defect": "In on Cd's site"}, "method": {"name": "r²SCAN+rVV10 supercell at one k-point, searched from several starting structures in PBEsol, corrected for its size, and set against HSE06's band edges", "program": "VASP 6.6.1, with our DFT code for the band edges and the permittivity, and pydefect 0.10.1 for the correction", "known_error": "Twenty donors' levels were 0.15 eV from measured ones on average, but the seven deeper than 0.1 eV were 0.4 off and the worst 1.4; formation energies were 0.5 eV off for Schottky and Frenkel pairs, nearly all in halides, and a like calculation of neutral oxygen vacancies was 0.8 eV off."}, "notes": ["Charges from +1 to −1 were calculated, in a supercell of 48 atoms whose images lie 11.7 Å apart. There, at one mean-value k-point, away from Γ, VASP relaxed eleven defect structures with PBEsol, and then, with r²SCAN+rVV10, the best at each charge that the defect held. A relaxation stops, often at its first step in the second functional, once it is predicted to gain under 4 meV more in the first or 8 meV in the second, and that gain is counted. One that runs out of steps may have up to 50 meV left. The size correction (after Kumagai and Oba) uses a static permittivity of 10.2 to 10.3 by axis.", "Only the nearest neighbours are listed, so longer bonds may be left out.", "The remaining notes are on the crystal's structure and ground state.", "Without spin–orbit coupling, a narrow gap in r²SCAN+rVV10 of a compound of Sb, Te, Hg or Tl can be too wide as well as too narrow.", "With spin–orbit coupling a gap in r²SCAN+rVV10 is usually too narrow, so it needn't be nearer the real one than the gap without."], "structure": {"cell": {"a": 6.262, "c": 12.422}, "sites": [["Cd", "8i", 0.2426, 0.2426, 0.3871], ["Te", "4d", 0, 0.5, 0.25], ["Se", "2a", 0, 0, 0], ["S", "2b", 0, 0, 0.5]], "relaxed_in": "r²SCAN+rVV10", "starting_structure": "a calculated one from the Alexandria database"}, "values": {"host_band_gap_eV": 1.38, "stable_charges": [1, 0], "transition_levels": [{"charges": "+1/0", "above_valence_band_eV": 1.36, "below_conduction_band_eV": 0.01, "kind": "shallow donor"}], "formation_energy_with_fermi_level_at_valence_band_top_eV": {"+1": -0.94, "0": 0.43, "-1": 2.5}, "formation_energy_with_fermi_level_in_mid_gap_eV": -0.25, "growth_for_these_energies": {"favours_the_defect": "most", "chemical_potentials_from_elements_at_0_K_eV": {"In": 0.0, "Cd": -0.14}, "in_equilibrium_with": ["the phases into which the crystal would decompose, in its place", "solid CdSe from the Materials Project", "solid InSe from the Materials Project"]}}, "ground_state": {"method": "r²SCAN+rVV10", "program": "our DFT code", "energy_above_hull_meV_per_atom": 26, "magnetic_order": "none"}, "notes_on_the_results": {"notes": ["Aligned by the mean electrostatic potential, HSE06's valence-band top lies 0.25 eV below r²SCAN+rVV10's, and its conduction-band bottom 0.22 eV above r²SCAN+rVV10's, whose gap is 0.91 eV with the supercell's settings. These values leave out spin–orbit coupling, which narrows the ground state's gap by 0.21 eV. Unless it is said below, a deep level stays put while those edges move, so its depth changes by that edge's shift.", "The level (+1/0) is shallow: no deeper state of its electron was found by a search that began in PBEsol, and a hydrogen-like model with a calculated band mass of 0.12 free-electron masses binds it by roughly 0.015 eV. No negative state was found to be stable in the gap (though the crossing (+1/−1) lies only 0.34 eV inside the conduction band).", "At a charge of +1, it has 1 S at 2.52 Å, 1 Se at 2.63 Å and 2 Te at 2.75 Å, where Cd had 1 S at 2.57 Å, 1 Se at 2.68 Å and 2 Te at 2.79 Å.", "At a charge of −1 it or the atoms near it can rearrange, but the best such structure that was found misses being stable by 0.69 eV where it comes nearest: it has 1 S at 2.81 Å, 1 Se at 2.90 Å, 2 Te at 3.01 to 3.17 Å and 1 Cd at 3.34 Å, where Cd had 1 S at 2.57 Å, 1 Se at 2.68 Å and 2 Te at 2.79 Å, and lies 0.8 Å off the site.", "These energies put the crystal 26 meV per atom above its competing phases of other formulas, which is within the functional's error, so it is taken as level with them, which narrows the chemical potentials' range or fixes them.", "With the Fermi level less than 0.94 eV above the valence-band top its energy is below zero, so it would form until it had pushed the Fermi level back."]}, "run_times": {"this_property": ["Our DFT code, r²SCAN single point, 2 runs (8 atoms): 8 s (36 k-points) and 11 s (147 k-points) on 4 vCPUs (Intel Xeon).", "Our DFT code, r²SCAN single point with band energies, 3 runs (8 atoms): from 9 s (5×5×5 k-mesh, bands at 3 k-points) to 32 s (5×5×5 k-mesh, bands at 61 k-points) on 4 vCPUs (Intel Xeon), summing to 52 s.", "Our DFT code, HSE06 single point with band energies (8 atoms, 75 k-points, bands at 1 k-point): 85 s on 16 vCPUs (Intel Xeon).", "Our DFT code, r²SCAN DFPT Γ-point phonons, permittivity and Born charges with their ground state (8 atoms, 5×5×5 k-mesh, 9×9×9 k-mesh for the density and further k-points of its own for the field's response): 3.0 min on 4 vCPUs (Intel Xeon 6975P-C).", "pydefect, finite-size charge corrections, 16 runs: 2 to 5 s each on 4 vCPUs, summing to 40 s.", "Its runs, timed or not, include those on the perfect crystal, and any on an element, but not those behind its hull of competing phases."]}}